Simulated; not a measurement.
{"material": "ZrO2 with Se on 3.12% of the anion sites, stress-free", "wanted": "its permittivity, stiffness and piezoelectric constants", "series": ["Fluorite oxides with 2 Se on anion sites, in a cell of 32 formula units, stress-free: the host changes", "ZrO2 with n Se on anion sites, in a cell of 32 formula units, stress-free: the number n changes"], "method": "Plane-wave PAW DFT in our DFT code, at 0 K, in a neutral periodic cell of 32 formula units, Zr32O62Se2, with a smooth cutoff centred at 570 eV (510 in HSE06). Structures were searched with the learned potential PET-MAD, and relaxed on the forces of r²SCAN+rVV10. Vacancies and guest anions are on the lowest sites that a search of each stress-free phase found. The search for the tetragonal phase leans against forms in which Hf and Zr lose their eighth bond, so such a form can lie lower. The cell's edges are relaxed and its angles held, but for the monoclinic one. Values in r²SCAN, PBEsol, LDA and HSE06 are each relaxed again in that functional, on its own lattice. Gaps are between the last filled and the first empty level on four k-points that include Γ, after a search for lower electronic states. Optical permittivities and Born charges are by perturbation theory, on k-points that our DFT code refines. The ions' harmonic response, the stiffness and the Berry phases are by finite differences on the k-point (¼, ¼, ¼), and in HSE06 on those four points.", "definitions": "Permittivities are relative and at fixed strain, stiffnesses are at fixed field, and piezoelectric constants are the proper ones. All are those of one domain, with no part from moving walls, hopping defects or a change of phase. Axes 1, 2 and 3 are x, y and z, which lie along or near each cell's a, b and c. In the polar phase a is the long axis, and c points along the polarisation as counted from the fluorite structure. The tetragonal phase has a cell like the fluorite's, and its fourfold axis is that of its largest shift, which is usually a. d33f is along c, with the plane across it clamped. A mean is a third of the trace. The effective polar frequency is that at which one vibration with all the Born charges' strength would give the ions' part of the permittivity. The shifts are means along axis 3, for a field or a strain along it, and linearity is tested only there. Coordinations are Hoppe's effective ones.", "known_errors": ["Mean errors of r²SCAN+rVV10 against measurements at room temperature, with marks that were set beforehand: monoclinic and polar fluorites' static permittivity, 17% on 4 values (mark 25%); bulk yttria-stabilised zirconia's static permittivity, 21% on 4 values (mark 20%) and 44% on 1 change with doping, which misses; doped tetragonal and cubic films' static permittivity, 41% on 6 values (mark 25%), which misses; yttria-stabilised zirconia's optical permittivity, 9% on 1 value (mark 10%).", "For HfO2 and its alloys alone, the sizes were off by these amounts: static permittivity −31 to +145% (8 values).", "For ZrO2 and its alloys alone, the sizes were off by these amounts: static permittivity −11 to +27% (6 values); optical permittivity +9% (1 value).", "Laboratories differ by up to about half on these permittivities. Stiffnesses, piezoelectric constants, strained films and uncompensated vacancies weren't checked against measurements.", "Against denser k-meshes, in one or two doped cells, the semilocal permittivities, stiffnesses and e33 moved by 0.2% at most, and the shears' e by under 2%, but the one k-point splits tetragonal HfO2's two equal principal values by up to 6%.", "In 16 polar cells VASP, along our DFT code's patterns of shifts, differed on average by 2.9% in the ions' part of ε33, 3.7% in e33 and 0.6% in C33.", "In 3 doped hafnias, the standard deviation between two or three quasi-random arrangements was 0 to 2% in the monoclinic phase's mean static permittivity, 1 to 5% in the polar one's, 18 to 39% in the tetragonal one's and 7 to 43% in e33.", "In 5 doped zirconias, the standard deviation between two or three quasi-random arrangements was 0 to 1% in the monoclinic phase's mean static permittivity, 1 to 10% in the polar one's, 2 to 7% in the tetragonal one's and 3 to 32% in e33."], "doubts": ["Some of these results are doubtful; see the notes after them."], "phases": {"polar orthorhombic (Pca2₁)": {"mean_static_permittivity": {"r²SCAN+rVV10": 27.9, "r²SCAN": 28.7, "PBEsol": 29.2, "LDA": 27.7, "HSE06": 27.3}, "static_permittivity_11_22_33": {"r²SCAN+rVV10": [23.5, 27.8, 32.5], "r²SCAN": [24.2, 29.1, 32.8], "PBEsol": [24.8, 29.9, 32.8], "LDA": [23.0, 27.6, 32.3], "HSE06": [23.2, 27.9, 30.8]}, "mean_optical_permittivity": {"r²SCAN+rVV10": 5.39, "r²SCAN": 5.36, "PBEsol": 5.91, "LDA": 5.9, "HSE06": 4.98}, "e33_C_per_m2": {"r²SCAN+rVV10": -1.87, "r²SCAN": -1.61, "PBEsol": -1.73, "LDA": -2.2, "HSE06": -1.5}, "e31_C_per_m2": {"r²SCAN+rVV10": -1.44, "r²SCAN": -1.74, "PBEsol": -1.24, "LDA": -0.85, "HSE06": -1.84}, "e32_C_per_m2": {"r²SCAN+rVV10": -2.4, "r²SCAN": -2.4, "PBEsol": -2.31, "LDA": -2.42, "HSE06": -2.27}, "e15_C_per_m2": {"r²SCAN+rVV10": -0.24, "r²SCAN": -0.29, "PBEsol": -0.24, "LDA": -0.19, "HSE06": -0.32}, "e24_C_per_m2": {"r²SCAN+rVV10": 0.6, "r²SCAN": 0.64, "PBEsol": 0.65, "LDA": 0.61, "HSE06": 0.59}, "d33_pm_per_V": {"r²SCAN+rVV10": -3.7, "r²SCAN": -2.4, "PBEsol": -3.5, "LDA": -6.1, "HSE06": -1.9}, "d31_pm_per_V": {"r²SCAN+rVV10": -0.1, "r²SCAN": -1.8, "PBEsol": 1.1, "LDA": 5.1, "HSE06": -2.7}, "d32_pm_per_V": {"r²SCAN+rVV10": -6.3, "r²SCAN": -6.0, "PBEsol": -7.3, "LDA": -9.7, "HSE06": -5.1}, "d15_pm_per_V": {"r²SCAN+rVV10": -2.9, "r²SCAN": -3.7, "PBEsol": -3.1, "LDA": -2.4, "HSE06": -4.1}, "d24_pm_per_V": {"r²SCAN+rVV10": 11.0, "r²SCAN": 11.7, "PBEsol": 13.9, "LDA": 14.3, "HSE06": 10.1}, "d33f_pm_per_V": {"r²SCAN+rVV10": -6.0, "r²SCAN": -5.05, "PBEsol": -5.8, "LDA": -7.68, "HSE06": -4.43}, "C11_C22_C33_GPa": {"r²SCAN+rVV10": [357, 329, 323], "r²SCAN": [337, 328, 328], "PBEsol": [342, 316, 316], "LDA": [371, 329, 322], "HSE06": [332, 342, 343]}, "C23_C13_C12_GPa": {"r²SCAN+rVV10": [119, 106, 159], "r²SCAN": [118, 98, 146], "PBEsol": [118, 108, 160], "LDA": [124, 123, 184], "HSE06": [120, 94, 143]}, "C44_C55_C66_GPa": {"r²SCAN+rVV10": [55, 86, 120], "r²SCAN": [56, 80, 115], "PBEsol": [49, 80, 114], "LDA": [46, 89, 123], "HSE06": [60, 79, 116]}, "Hill_bulk_and_shear_moduli_GPa": {"r²SCAN+rVV10": [197, 90], "r²SCAN": [190, 89], "PBEsol": [193, 83], "LDA": [207, 84], "HSE06": [192, 91]}, "gap_eV": {"r²SCAN+rVV10": 2.35, "r²SCAN": 2.37, "PBEsol": 1.93, "LDA": 1.87, "HSE06": 3.13}, "lattice_constants_A": {"r²SCAN+rVV10": [5.311, 5.105, 5.107], "r²SCAN": [5.324, 5.118, 5.124], "PBEsol": [5.294, 5.095, 5.093], "LDA": [5.253, 5.06, 5.049], "HSE06": [5.305, 5.106, 5.11]}, "what_explains_them_in_r²SCAN+rVV10": {"volume_per_cation_site_A3": 34.61, "density_g_per_cm3": 6.101, "by_element": {"Zr": {"coordination": 6.5, "bond_A": 2.154, "bader_charge_e": 2.66, "mean_born_charge_e": 5.38, "shift_against_O_pm_per_MV_per_cm": 1.13, "shift_against_O_pm_per_percent_of_strain": -1.24}, "O": {"coordination": 3.4, "bond_A": 2.15, "bader_charge_e": -1.34, "mean_born_charge_e": -2.72}, "Se": {"coordination": 3.9, "bond_A": 2.617, "bader_charge_e": -1.02, "mean_born_charge_e": -1.83, "shift_against_O_pm_per_MV_per_cm": -0.78, "shift_against_O_pm_per_percent_of_strain": 1.07}}, "largest_shear_stress_that_the_held_shape_leaves_GPa": 0.8, "anions'_mean_polar_shift_A": 0.346, "vacancies'_and_guest_anions'_sites": [{"what": "Se", "bonded_sites": ["Zr", "Zr", "Zr"]}, {"what": "Se", "bonded_sites": ["Zr", "Zr", "Zr"]}], "effective_polar_frequency_per_cm": 285, "ions'_part_of_the_permittivity_33": {"linear": 27.3, "between fields of ±1 MV/cm": 27.3}, "with_the_ions_clamped": {"e33_C_per_m2": 0.56, "C33_GPa": 387}, "ions'_part_of_e33_C_per_m2": {"linear": -2.44, "between strains of ±0.5%": -2.44}}}, "tetragonal (P4₂/nmc)": {"mean_static_permittivity": {"r²SCAN+rVV10": 49.4, "r²SCAN": 43.1, "PBEsol": 38.6, "LDA": 46.0, "HSE06": 32.2}, "static_permittivity's_principal_values": {"r²SCAN+rVV10": [20.9, 49.5, 77.8], "r²SCAN": [21.0, 46.6, 61.8], "PBEsol": [21.8, 44.2, 49.9], "LDA": [21.7, 44.0, 72.2], "HSE06": [20.6, 35.4, 40.7]}, "mean_optical_permittivity": {"r²SCAN+rVV10": 5.29, "r²SCAN": 5.24, "PBEsol": 5.79, "LDA": 5.83, "HSE06": 4.86}, "gap_eV": {"r²SCAN+rVV10": 2.63, "r²SCAN": 2.73, "PBEsol": 2.14, "LDA": 2.02, "HSE06": 3.49}, "lattice_constants_A": {"r²SCAN+rVV10": [5.296, 5.14, 5.152], "r²SCAN": [5.331, 5.154, 5.167], "PBEsol": [5.277, 5.13, 5.145], "LDA": [5.204, 5.089, 5.103], "HSE06": [5.324, 5.145, 5.153]}, "share_of_Hf_and_Zr_with_eight_bonds_of_those_that_vacancies_allow": {"r²SCAN+rVV10": 0.5, "r²SCAN": 0.34, "PBEsol": 0.38, "LDA": 0.53, "HSE06": 0.22}, "no_value": {"r²SCAN+rVV10": "It's unstable against some strain, so nothing that rests on its stiffness is given."}, "what_explains_them_in_r²SCAN+rVV10": {"volume_per_cation_site_A3": 35.06, "density_g_per_cm3": 6.023, "by_element": {"Zr": {"coordination": 6.2, "bond_A": 2.143, "bader_charge_e": 2.66, "mean_born_charge_e": 5.38, "shift_against_O_pm_per_MV_per_cm": 2.25}, "O": {"coordination": 3.2, "bond_A": 2.143, "bader_charge_e": -1.34, "mean_born_charge_e": -2.72}, "Se": {"coordination": 3.9, "bond_A": 2.633, "bader_charge_e": -1.01, "mean_born_charge_e": -1.64, "shift_against_O_pm_per_MV_per_cm": 0.4}}, "largest_shear_stress_that_the_held_shape_leaves_GPa": 0.9, "anions'_mean_tetragonal_shift_along_a_b_c_A": [0.34, 0.01, 0.0], "vacancies'_and_guest_anions'_sites": [{"what": "Se", "bonded_sites": ["Zr", "Zr", "Zr", "Zr"]}, {"what": "Se", "bonded_sites": ["Zr", "Zr", "Zr", "Zr"]}], "effective_polar_frequency_per_cm": 203, "ions'_part_of_the_permittivity_33": {"linear": 48.9, "between fields of ±1 MV/cm": 51.2}}}, "monoclinic (P2₁/c)": {"mean_static_permittivity": {"r²SCAN+rVV10": 21.7, "r²SCAN": 22.3, "PBEsol": 22.8, "LDA": 21.3, "HSE06": 21.4}, "static_permittivity's_principal_values": {"r²SCAN+rVV10": [17.7, 22.3, 25.2], "r²SCAN": [18.2, 22.9, 26.0], "PBEsol": [18.4, 23.3, 26.7], "LDA": [17.3, 21.7, 24.9], "HSE06": [17.7, 21.7, 24.8]}, "mean_optical_permittivity": {"r²SCAN+rVV10": 5.23, "r²SCAN": 5.19, "PBEsol": 5.7, "LDA": 5.7, "HSE06": 4.81}, "Hill_bulk_and_shear_moduli_GPa": {"r²SCAN+rVV10": [167, 90]}, "gap_eV": {"r²SCAN+rVV10": 2.91, "r²SCAN": 2.87, "PBEsol": 2.4, "LDA": 2.38, "HSE06": 3.62}, "lattice_constants_A": {"r²SCAN+rVV10": [5.251, 5.157, 5.3], "r²SCAN": [5.286, 5.181, 5.302], "PBEsol": [5.252, 5.152, 5.284], "LDA": [5.198, 5.109, 5.25], "HSE06": [5.282, 5.18, 5.276]}, "what_explains_them_in_r²SCAN+rVV10": {"angles_deg": [90.0, 90.0, 98.6], "volume_per_cation_site_A3": 35.48, "density_g_per_cm3": 5.951, "by_element": {"Zr": {"coordination": 6.6, "bond_A": 2.153, "bader_charge_e": 2.66, "mean_born_charge_e": 5.33, "shift_against_O_pm_per_MV_per_cm": 0.62}, "O": {"coordination": 3.4, "bond_A": 2.15, "bader_charge_e": -1.34, "mean_born_charge_e": -2.69}, "Se": {"coordination": 3.6, "bond_A": 2.599, "bader_charge_e": -1.03, "mean_born_charge_e": -1.83, "shift_against_O_pm_per_MV_per_cm": 0.08}}, "largest_shear_stress_that_the_held_shape_leaves_GPa": 2.4, "vacancies'_and_guest_anions'_sites": [{"what": "Se", "bonded_sites": ["Zr", "Zr", "Zr"]}, {"what": "Se", "bonded_sites": ["Zr", "Zr", "Zr"]}], "effective_polar_frequency_per_cm": 329, "ions'_part_of_the_permittivity_33": {"linear": 17.3, "between fields of ±1 MV/cm": 17.3}}}}, "changes": {"from": "ZrO2, stress-free", "the polar phase's mean static permittivity": {"r²SCAN+rVV10": 2.9, "r²SCAN": 2.9, "PBEsol": 2.8, "LDA": 3.2, "HSE06": 2.5, "methods_agree_on_the_sign": "yes"}, "the polar phase's e33, in C/m²": {"r²SCAN+rVV10": -0.21, "r²SCAN": -0.13, "PBEsol": -0.17, "LDA": -0.42, "HSE06": -0.09, "methods_agree_on_the_sign": "yes"}, "the polar phase's d33 with its plane clamped, in pm/V": {"r²SCAN+rVV10": -1.57, "r²SCAN": -1.15, "PBEsol": -1.51, "LDA": -2.92, "HSE06": -0.87, "methods_agree_on_the_sign": "yes"}, "the tetragonal phase's mean static permittivity": {"r²SCAN+rVV10": 0.7, "r²SCAN": -13.7, "PBEsol": -12.9, "LDA": 5.8, "HSE06": -20.1, "methods_agree_on_the_sign": "no"}, "the monoclinic phase's mean static permittivity": {"r²SCAN+rVV10": 1.9, "r²SCAN": 2.2, "PBEsol": 2.2, "LDA": 1.8, "HSE06": 2.2, "methods_agree_on_the_sign": "yes"}}, "r²SCAN+rVV10_structure_of_the_polar_phase": {"cell_A": [[10.621, 0.0, 0.0], [0.0, 10.21, 0.0], [0.0, 0.0, 10.213]], "fractional_positions": {"Zr": "0.9859 0.9960 0.0029; 0.9836 0.9948 0.4940; 0.0246 0.7959 0.7447; 0.0189 0.7573 0.2504; 0.9880 0.4831 0.0177; 0.9827 0.4953 0.4986; 0.0231 0.2555 0.7517; 0.0179 0.2592 0.2554; 0.7626 0.9918 0.7476; 0.7669 0.9875 0.2537; 0.7403 0.7633 0.0121; 0.7305 0.7542 0.5000; 0.7609 0.4277 0.7484; 0.7685 0.4940 0.2572; 0.7322 0.2542 0.0097; 0.7325 0.2510 0.4899; 0.4863 0.9896 0.0020; 0.4844 0.9928 0.4956; 0.4958 0.7698 0.7445; 0.5159 0.7592 0.2498; 0.4858 0.4952 0.9976; 0.4830 0.4939 0.4960; 0.5069 0.2558 0.7443; 0.5146 0.2614 0.2481; 0.2689 0.9992 0.7498; 0.2657 0.9927 0.2463; 0.2350 0.7582 0.9983; 0.2337 0.7595 0.4929; 0.2625 0.4962 0.7502; 0.2675 0.4936 0.2494; 0.2389 0.2611 0.0022; 0.2358 0.2607 0.4993", "O": "0.8744 0.8617 0.8796; 0.8840 0.8617 0.6224; 0.8675 0.8510 0.3747; 0.8859 0.8572 0.1281; 0.8063 0.5719 0.5110; 0.9464 0.5795 0.2973; 0.8197 0.5888 0.0646; 0.8740 0.3344 0.8871; 0.8784 0.3315 0.6205; 0.8713 0.3509 0.3752; 0.8809 0.3515 0.1318; 0.9391 0.0846 0.8088; 0.8099 0.0819 0.5559; 0.9340 0.0880 0.3146; 0.8154 0.0859 0.0665; 0.6176 0.8973 0.8767; 0.6238 0.9027 0.6243; 0.6186 0.8950 0.3748; 0.6333 0.8978 0.1276; 0.5523 0.6711 0.5444; 0.6865 0.6687 0.3019; 0.5678 0.6642 0.0618; 0.6115 0.3832 0.8770; 0.6264 0.3875 0.6166; 0.6162 0.3942 0.3716; 0.6353 0.3973 0.1252; 0.6893 0.1680 0.8053; 0.5625 0.1616 0.5608; 0.6843 0.1608 0.3093; 0.5647 0.1608 0.0668; 0.3675 0.8630 0.8747; 0.3758 0.8625 0.6184; 0.3672 0.8591 0.3702; 0.3846 0.8547 0.1223; 0.4341 0.5925 0.8153; 0.3115 0.5913 0.5654; 0.4360 0.5879 0.3111; 0.3167 0.5886 0.0630; 0.3664 0.3587 0.8723; 0.3825 0.3625 0.6240; 0.3670 0.3579 0.3731; 0.3852 0.3582 0.1227; 0.4372 0.0898 0.8194; 0.3207 0.0979 0.5733; 0.4338 0.0922 0.3151; 0.3168 0.0886 0.0668; 0.1245 0.9090 0.8768; 0.1358 0.9043 0.6203; 0.1180 0.8981 0.3705; 0.1333 0.8930 0.1226; 0.1959 0.6800 0.8095; 0.0626 0.6760 0.5367; 0.1922 0.6665 0.3069; 0.0689 0.6594 0.0623; 0.1243 0.3882 0.8866; 0.1386 0.3876 0.6255; 0.1188 0.3971 0.3776; 0.1353 0.3921 0.1313; 0.1886 0.1640 0.8179; 0.0676 0.1593 0.5656; 0.1847 0.1607 0.3186; 0.0675 0.1630 0.0691", "Se": "0.9671 0.5599 0.7698; 0.7095 0.6656 0.7747"}}, "notes_on_the_results": {"doubts": ["In every method the tetragonal cell has distorted with the cell's own period, and only 22 to 53% of the Hf and Zr that could have eight bonds keep them. That can halve its permittivity.", "In r²SCAN+rVV10 the tetragonal cell would deform if it were wholly free, so its permittivity is only that of a held cell. The other methods weren't tested for that."]}, "run_times": ["one phase's search with PET-MAD, and its r²SCAN+rVV10 relaxations in our DFT code, 6 runs (96 atoms): 878 to 5,481 s each on 8 vCPUs (AMD EPYC, Intel Xeon).", "r²SCAN+rVV10 relaxations and responses to fields and strains, for 3 phases, in our DFT code (96 atoms): 4,410 s on 16 vCPUs (Intel Xeon).", "the phases relaxed again in r²SCAN, in our DFT code, with steps from PET-MAD (96 atoms): 201 s on 8 vCPUs (AMD EPYC).", "r²SCAN relaxations and responses to fields and strains, for 3 phases, in our DFT code (96 atoms): 2,181 s on 16 vCPUs (Intel Xeon).", "the phases relaxed again in PBEsol, in our DFT code, with steps from PET-MAD (96 atoms): 243 s on 8 vCPUs (AMD EPYC).", "PBEsol relaxations and responses to fields and strains, for 3 phases, in our DFT code (96 atoms): 1,671 s on 16 vCPUs (Intel Xeon).", "the phases relaxed again in LDA, in our DFT code, with steps from PET-MAD (96 atoms): 578 s on 8 vCPUs (Intel Xeon).", "LDA relaxations and responses to fields and strains, for 3 phases, in our DFT code (96 atoms): 3,287 s on 16 vCPUs (Intel Xeon).", "HSE06 relaxations and responses to fields and strains, for 3 phases, in our DFT code (96 atoms): 424 s on one H100."]}